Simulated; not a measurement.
{"step": "CN* → C* + N*", "face": "Ni(111)", "about": "Part of a network of reactions for the thermal atomic layer deposition of Ni on itself. The slab was cut from the crystal at rev-vdW-DF2's lattice (a = 3.497 Å), and is 6.1 Å thick, with its lowest 50% of atoms held. It's a magnet in rev-vdW-DF2, with up to 0.7 μB on an atom, and the learned potentials that proposed its structures take no spin. In rev-vdW-DF2's tests of this slab with Cl, CO and an adatom, a finer k-mesh than the energies' moved an energy of adsorption by up to 0.01 eV (0.8%), a wider cell (where the site was the same) by 0.007 eV (0.4%), and more held layers by 0.01 eV (0.6%), where the percentages are of those energies' mean size. r²SCAN+rVV10 makes the clean slab a stronger magnet than rev-vdW-DF2 does (0.81 μB an atom against 0.65), and can stand apart on it: counted from CH₄ and H₂, it puts a C atom 0.48 eV higher, against at most 0.13 on the pure metals without spin.", "method": "Plane-wave PAW DFT in our DFT code. rev-vdW-DF2 made the structures and vibrations, from starts that learned potentials proposed, and r²SCAN+rVV10, optB88-vdW and RPBE are single points on those structures. optB88-vdW is close kin to rev-vdW-DF2, so their agreement shows little, and RPBE has no dispersion, so it binds large fragments too weakly. A star marks what is adsorbed. Each fragment is alone in its cell on a clean face, where a film that grows is crowded and rough. Energies are electronic, with no zero-point energy unless they say so. The slab is Ni64, with its lowest 32 atoms held, in a cell of 0.85 nm² by 20 Å, with a dipole correction. Its k-mesh is 2×2 shifted for structures and 3×3 shifted for energies, which are extrapolated from a Gaussian smearing of 0.2 eV. Each energy had a search for lower electronic states. rev-vdW-DF2's also tested for a magnet, and the other methods have spin only where it found one. Wavenumbers are with the slab held still, so by the reduced mass the stretch of a bond to one of its atoms is too low, by up to about half where that atom is much the lighter. Reactants and products are each at their lowest found, and apart, from runs that aren't among those timed here. Atoms count as bonded within 1.22 times the sum of their covalent radii plus 0.1 Å, and hollows of different stacking aren't told apart.", "search": "The learned potential PET-MAD began 18 scans and 40 guesses with the bonds half made, and refined the lowest, which it also tried at 24 other places. Another learned potential climbed from 32 copies of the lowest tops. DFT tried 2 of the lowest paths, and a lower one may exist. Moves between sites and conformers are taken to be faster than the step. One calculator jumped between all these structures, which is the likely cause of any warning on its trajectory's energy.", "known_errors": ["Against 15 barriers of small molecules on Ru, Rh, Ir and NiAl, derived from measurements (three are those of functionals that match molecular beams, one of them RPBE), the mean absolute error was 0.41 eV (46% of the mean size) in rev-vdW-DF2, 0.50 (55%) in r²SCAN+rVV10, 0.35 (39%) in optB88-vdW and 0.16 (18%) in RPBE. On average rev-vdW-DF2 put the 7 from the gas 0.56 eV (77%) too low, the 5 splittings on the surface 0.29 eV (31%) too low and the 3 recombinations 0.28 eV (22%) too high. In rev-vdW-DF2, 29 differences between them of over 0.2 eV (0.87 on average) were 58% off, and 86% had the right sign. So rev-vdW-DF2 missed our pass mark (0.2 eV and 25%, with differences under 50% off and 85% right in sign). RPBE met it. Trends between faces are barely tested. No measured case had a halogen, a precursor or a large ligand, or was on Mo or a silicide.", "A random 162 steps were searched again on PET-MAD alone, about three times as hard and from another seed. In rev-vdW-DF2 its top was over 0.1 eV lower (about 14% of a typical barrier) in 24, and that much higher in 11. Only 10 of the lower ones were converged saddles that lead to the products, and those were at most 0.5 eV lower.", "As a test of the program alone, VASP made r²SCAN+rVV10 single points on the same structures for 1099 steps of smaller fragments without spin. Its barriers differed from our DFT code's by a mean 0.004 eV (0.6% of their mean size), and by at most 0.03."], "outcome": "The top is a saddle that was converged on DFT's forces, with a negative curvature along its mode. DFT relaxations from its two sides gave the structures before and after it. Those could stop at 0.05 eV/Å, so either may be a shelf and no true minimum.", "top_above_the_reactants_eV": {"rev-vdW-DF2": 1.86, "r²SCAN+rVV10": 2.25, "optB88-vdW": 1.9, "RPBE": 1.95, "range": "0.39 eV, 20% of their mean size (0.39 eV without RPBE)"}, "reaction_energy_eV": {"rev-vdW-DF2": 0.42, "r²SCAN+rVV10": 0.78, "optB88-vdW": 0.45, "RPBE": 0.55, "range": "0.36 eV, 65% of their mean size (0.36 eV without RPBE)", "signs": "agree"}, "rates": {"about": "By transition-state theory, at kT/h over the highest in free energy of the top and the two sides, with no tunnelling, diffusion or count of equivalent paths. Where two fragments meet, a constant is per site, and is to be multiplied by both coverages. The adsorbate's atoms vibrate harmonically on a rigid slab, with imaginary modes and those under 50 cm⁻¹ raised to that, which understates the entropy of what is loosely bound.", "°C": [200, 300, 400], "forward": {"rev-vdW-DF2_zero_point_change_to_the_top_eV": -0.04, "rev-vdW-DF2_prefactor_over_the_top_at_300_°C_per_s": "3.2e+12", "log10_rate_constant_per_s": {"rev-vdW-DF2": [-6.9, -3.5, -1.1], "r²SCAN+rVV10": [-11.0, -6.9, -4.0], "optB88-vdW": [-7.3, -3.9, -1.4], "RPBE": [-7.8, -4.2, -1.7], "range": [4.1, 3.4, 2.9], "range_without_RPBE": [4.1, 3.4, 2.9]}}, "backward": {"rev-vdW-DF2_zero_point_change_to_the_top_eV": -0.05, "rev-vdW-DF2_prefactor_over_the_top_at_300_°C_per_s": "1.4e+13", "log10_rate_constant_per_s": {"rev-vdW-DF2": [-1.7, 1.0, 2.8], "r²SCAN+rVV10": [-1.9, 0.7, 2.6], "optB88-vdW": [-1.8, 0.9, 2.7], "RPBE": [-1.2, 1.3, 3.2], "range": [0.7, 0.6, 0.6], "range_without_RPBE": [0.2, 0.3, 0.2]}}}, "in_rev-vdW-DF2": {"apart": {"CN*": "C to 3 Ni; N to 3 Ni", "C*": "C to 3 Ni", "N*": "N to 3 Ni"}, "along_the_path": {"before": {"eV_against_the_top_on_the_structures_mesh": -1.8, "parting_C1–N2_Å": 1.25, "bonded": "C to 3 Ni; N to 3 Ni"}, "top": {"eV_against_the_top_on_the_structures_mesh": 0.0, "parting_C1–N2_Å": 1.88, "bonded": "C to 3 Ni; N to 3 Ni"}, "after": {"eV_against_the_top_on_the_structures_mesh": -1.06, "parting_C1–N2_Å": 2.92, "bonded": "C to 3 Ni; N to 3 Ni"}}, "at_the_top": {"bonds_to_the_slab_Å": {"C1–Ni(s)": [1.76, 1.82, 1.91], "N2–Ni(s)": [1.77, 1.85, 1.89]}, "own_bonds_Å": {"C1–N2": 1.88}, "bader_charge_e": -1.07, "bader_charges_e": {"C1": -0.35, "N2": -0.72}, "work_function_eV": {"clean": 5.33, "with_it": 5.59}, "d_band_centre_of_the_bonded_atoms_when_clean_eV": -1.46, "moment_of_the_cell_μB": {"clean": 41.45, "with_it": 39.08}, "largest_move_of_a_slab_atom_Å": 0.25, "wavenumbers_cm-1": "507i 289 450 516 526 577", "structure_Å": "C1 0.00 0.00 1.08; N2 0.89 -1.65 1.15; Ni(s) 1.03 1.00 0.06; Ni(s) -0.47 -1.33 -0.06; Ni(s) -1.44 0.88 0.20; Ni(s) 2.22 -1.15 0.09; Ni(s) 0.95 -3.27 0.19"}}, "run_times": ["a search for a fragment's poses with the learned potential PET-MAD (66 atoms): 94 s on 16 vCPUs (Intel Xeon).", "a search for a step's saddles with the learned potential PET-MAD (66 atoms): 288 s on 16 vCPUs (AMD EPYC).", "rev-vdW-DF2 search for a saddle and its ends in our DFT code, with the learned potential PET-MAD choosing the steps (66 atoms): 3,841 s on 16 vCPUs (Intel Xeon).", "rev-vdW-DF2 relaxation of a slab in our DFT code (64 atoms): 78 s on 16 vCPUs (AMD EPYC).", "rev-vdW-DF2 single point on a slab in our DFT code, with a search for lower electronic states, 3 runs (64 to 66 atoms): 79 to 169 s each on 16 vCPUs (AMD EPYC).", "r²SCAN+rVV10 single point on a slab in our DFT code, with a search for lower electronic states, 2 runs (64 to 66 atoms): 303 to 1,019 s each on 16 vCPUs (AMD EPYC, Intel Xeon).", "optB88-vdW single point on a slab in our DFT code, with a search for lower electronic states, 2 runs (64 to 66 atoms): 140 to 172 s each on 16 vCPUs (AMD EPYC).", "RPBE single point on a slab in our DFT code, with a search for lower electronic states, 2 runs (64 to 66 atoms): 141 to 209 s each on 16 vCPUs (Intel Xeon).", "searches for saddles and their ends with a learned potential, and not DFT (66 atoms): 6 s on one shared H100.", "rev-vdW-DF2 force constants of an adsorbate by finite differences in our DFT code (66 atoms): 188 s on 16 vCPUs (AMD EPYC)."]}